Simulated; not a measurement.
{"material": "amorphous SiO₂/largely crystalline HfO₂ with an oxide layer of 75% V and 25% W", "family": "dipole layers between amorphous silica and largely crystalline hafnia", "design": {"dopant": "W", "codopant": "V", "share": 75}, "added_cations_1e14_per_cm2": {"V": 5.44, "W": 1.81}, "method": "Learned potentials made this structure. NEP89 quenched the two films, and PET-MAD relaxed them, and then, with every mass set to 25 u, melted the middle of the stack at 5000 K, held it at 3200 K for 4.5 ps, cooled it to 1400 K in 9 ps and then to 100 K, and relaxed it. r²SCAN at 500 eV (PAW, Γ point, dipole correction) then relaxed it for up to 12 steps, towards 0.12 eV/Å. Atoms tagged 0 stayed where the potentials put them, and those tagged 2 moved as one body. The undoped stacks' and crystalline oxides' values were calculated beforehand in the DFT code, with the same PAW files. A threshold shift is the vacuum step of a blank, which is the same stack with a layer of HfO₂, less this stack's.", "check_against_measurements": "This method missed its check: for six elements, differences between mean shifts were 0.32 V off, where 0.25 was allowed and predicting no change gives 0.44. That supports a large change's direction, and not its size. The other quantities are unchecked. No measured shift was compared for V. No measured shift was compared for W.", "limits": "There is no silicon channel, gate metal or fixed charge, and the layer was put at the interface by hand. The potentials have no explicit long-range electrostatics. PET-MAD's energies favour large dipoles more than r²SCAN's do, so it probably exaggerates differences between layers. The slab's free faces can set its gap. The melt's height is fixed by an assumed volume for each oxide, which the added thickness mostly repeats.", "note": "This is one small glass. Its step scatters from glass to glass by 0.6 to 1.2 V, depending on the layer, so only the mean of many is a prediction. A state's shares are as the DFT code divides it among the atoms, and another division would give other shares.", "zero_of_the_shifts": "The blank only adds HfO₂ to HfO₂, which should shift nothing, yet its vacuum step lies 0.26 ± 0.05 V from that of the stack with no layer, for an unknown cause. So the zero of these shifts is unsure by about that much, and those from the blank were mostly more negative than the measured ones. This layer's mean shift is negative from the blank and positive from the stack with no layer, so the calculation doesn't show which way it moves a threshold.", "threshold_shift_of_all_cells_V": {"mean": -0.19, "standard_error": 0.072, "cells": 119, "mean_from_the_stack_with_no_layer": 0.081}, "r2SCAN": {"vacuum_step_hafnia_less_silica_eV": -0.792, "slab_gap_eV": 1.769, "highest_filled_state_shares": {"O": 0.94, "Si": 0.0, "Hf": 0.06, "V": 0.01, "W": 0.0}, "lowest_empty_state_shares": {"O": 0.29, "Si": 0.01, "Hf": 0.01, "V": 0.66, "W": 0.03}, "threshold_shift_V": -0.31, "largest_force_left_eV_per_angstrom": 0.053, "dopants": {"V": {"effective_coordination_number": 3.53, "oxygen_bond_angstrom": 1.706, "share_of_its_oxygens_on_Si": 0.22, "share_of_its_oxygens_on_Hf": 0.39}, "W": {"effective_coordination_number": 4.11, "oxygen_bond_angstrom": 1.806, "share_of_its_oxygens_on_Si": 0.0, "share_of_its_oxygens_on_Hf": 0.67}}, "Si_O_Si_bridges": 45, "oxygens_on_one_Si": 6, "O_O_bonds": 0}, "structure_from_the_learned_potentials": {"cell_angstrom": [10.5, 10.5, 30.0], "elements": "O Si O Si O O Si Si O Si O Si O O O O Si O O O O Si Si O O O Si O O O O O Si O O O O Si O O O O Si O O Si Si Si O O O Si O O Si O O O O O O Si Si O O O O O Si Si Si Si O O O O O Hf O Hf O Hf O O O O Hf O O O Hf O O O Hf Hf O O O O O Hf O O O Hf O O O O O Hf Hf Hf Hf Hf Hf O O Hf O O O O Hf Hf O Hf O O Hf O Hf O O O O Hf Hf Hf O O O O O O O O O O V O W O O O V O O O O O V V O O O V W O O O V", "tags": "11000111100000111010100001100110101010001001010000001100100111111111110012121112111122121221121111122122122212211212212221221212222211112212121111111111111111111111111111111", "positions_angstrom": [[2.993, 10.026, 12.95], [6.042, 1.962, 12.299], [5.775, 4.204, 5.469], [0.482, 7.724, 6.113], [7.397, 4.171, 7.479], [2.906, 3.613, 9.841], [5.552, 9.842, 10.97], [4.366, 7.171, 11.573], [4.923, 2.761, 11.42], [7.151, 4.893, 6.032], [1.87, 5.605, 8.348], [2.647, 4.184, 8.358], [4.549, 8.046, 6.37], [10.038, 4.964, 7.344], [7.144, 2.569, 9.554], [7.569, 5.232, 10.024], [6.491, 6.38, 9.68], [0.224, 9.252, 5.568], [7.511, 7.667, 9.661], [6.677, 8.81, 7.483], [5.617, 0.399, 12.18], [1.114, 0.074, 6.021], [10.056, 5.0, 5.713], [2.691, 8.866, 8.274], [0.391, 0.531, 7.389], [7.827, 3.022, 15.826], [3.314, 3.047, 11.299], [0.072, 7.45, 7.688], [1.223, 1.496, 5.24], [10.173, 5.91, 9.828], [0.396, 0.264, 12.734], [8.544, 4.627, 5.208], [2.922, 9.092, 9.851], [0.797, 4.043, 5.232], [2.428, 1.72, 11.575], [3.434, 2.932, 5.524], [6.819, 10.044, 9.947], [5.918, 7.465, 7.002], [4.088, 4.281, 7.623], [10.306, 6.548, 5.23], [3.719, 6.556, 12.925], [8.363, 1.619, 7.574], [0.286, 5.98, 8.368], [9.355, 3.597, 10.801], [2.669, 10.062, 6.074], [10.12, 6.476, 13.278], [9.507, 0.617, 8.196], [7.537, 9.067, 8.829], [5.611, 6.534, 8.294], [2.092, 7.518, 6.061], [8.942, 9.605, 8.301], [4.738, 3.371, 6.426], [5.904, 2.365, 13.861], [9.472, 1.216, 9.768], [7.131, 2.637, 7.964], [1.788, 3.089, 7.486], [9.106, 5.946, 12.134], [5.706, 2.26, 7.197], [6.842, 6.506, 6.064], [7.628, 1.98, 11.885], [4.253, 10.018, 10.02], [8.447, 2.282, 10.502], [2.596, 5.412, 13.321], [5.349, 6.138, 10.81], [2.926, 4.167, 12.371], [3.176, 7.661, 10.578], [5.365, 8.45, 11.804], [1.723, 9.87, 10.626], [1.891, 0.267, 11.995], [9.033, 5.181, 10.712], [1.808, 2.898, 5.848], [3.081, 8.616, 6.708], [7.64, 8.257, 19.753], [2.038, 9.022, 24.788], [3.396, 8.59, 15.273], [5.538, 9.02, 24.784], [9.285, 0.062, 21.012], [9.048, 3.314, 17.439], [8.923, 5.304, 17.579], [3.788, 2.623, 24.35], [0.884, 6.957, 16.563], [0.195, 1.66, 20.654], [8.841, 8.837, 17.142], [6.435, 4.922, 14.594], [3.791, 4.093, 22.959], [7.29, 4.091, 22.968], [7.286, 1.909, 20.462], [2.046, 6.58, 24.732], [0.391, 0.293, 18.99], [0.287, 4.095, 22.971], [7.287, 2.618, 24.354], [2.216, 2.711, 20.253], [0.976, 5.514, 18.989], [9.037, 6.578, 24.739], [3.692, 6.61, 20.669], [0.423, 6.58, 20.674], [2.081, 7.907, 21.047], [0.21, 3.045, 18.83], [2.04, 5.364, 21.202], [2.041, 3.771, 24.78], [7.292, 1.366, 22.768], [3.871, 1.473, 20.678], [3.796, 6.621, 22.773], [0.28, 1.369, 22.773], [5.909, 9.507, 14.708], [5.54, 5.21, 23.256], [0.285, 9.341, 22.974], [7.291, 6.619, 22.777], [5.493, 5.456, 21.204], [3.786, 9.341, 22.967], [9.036, 3.77, 24.788], [9.037, 9.585, 19.223], [2.612, 7.701, 16.888], [3.789, 7.872, 24.36], [1.983, 9.34, 19.603], [0.288, 7.874, 24.367], [9.038, 5.211, 23.264], [7.744, 2.907, 18.797], [5.539, 1.327, 24.72], [7.288, 7.871, 24.364], [3.787, 1.366, 22.768], [0.044, 8.225, 19.551], [7.29, 9.338, 22.969], [5.539, 6.577, 24.733], [9.44, 6.795, 16.514], [0.286, 2.623, 24.358], [3.207, 7.727, 18.835], [5.539, 10.454, 23.251], [0.29, 6.622, 22.782], [9.036, 9.022, 24.792], [2.036, 10.458, 23.256], [5.535, 3.769, 24.78], [7.089, 6.515, 20.619], [5.311, 3.646, 16.784], [1.762, 2.47, 14.365], [9.001, 5.851, 21.002], [2.036, 1.331, 24.724], [9.036, 10.458, 23.257], [5.732, 9.509, 19.479], [2.041, 5.211, 23.258], [5.326, 7.878, 20.551], [9.034, 1.328, 24.731], [1.969, 0.253, 21.131], [7.334, 0.289, 19.189], [2.575, 4.952, 14.882], [6.33, 5.749, 18.649], [0.555, 9.918, 15.329], [6.15, 9.26, 17.359], [2.517, 3.807, 17.495], [10.197, 8.154, 13.318], [10.121, 9.754, 13.97], [0.162, 3.757, 16.005], [7.212, 9.048, 15.914], [5.395, 2.63, 20.329], [9.522, 6.084, 14.695], [1.12, 5.993, 12.957], [6.33, 3.472, 15.194], [1.719, 1.597, 16.723], [1.776, 9.427, 17.516], [3.765, 4.984, 19.261], [9.088, 2.67, 21.031], [7.358, 7.342, 15.669], [1.745, 3.444, 15.624], [4.085, 9.881, 14.391], [3.851, 10.419, 19.304], [5.595, 0.181, 21.144], [8.519, 9.923, 14.638], [1.699, 3.959, 18.978], [4.906, 5.052, 17.866], [4.272, 6.302, 16.81], [3.887, 0.676, 15.251], [9.656, 1.181, 16.977], [0.663, 0.425, 17.027]]}, "structure_after_r2SCAN": {"cell_angstrom": [10.5, 10.5, 30.0], "elements": "O Si O Si O O Si Si O Si O Si O O O O Si O O O O Si Si O O O Si O O O O O Si O O O O Si O O O O Si O O Si Si Si O O O Si O O Si O O O O O O Si Si O O O O O Si Si Si Si O O O O O Hf O Hf O Hf O O O O Hf O O O Hf O O O Hf Hf O O O O O Hf O O O Hf O O O O O Hf Hf Hf Hf Hf Hf O O Hf O O O O Hf Hf O Hf O O Hf O Hf O O O O Hf Hf Hf O O O O O O O O O O V O W O O O V O O O O O V V O O O V W O O O V", "tags": "11000111100000111010100001100110101010001001010000001100100111111111110012121112111122121221121111122122122212211212212221221212222211112212121111111111111111111111111111111", "positions_angstrom": [[3.053, 10.031, 12.859], [6.097, 1.993, 12.277], [5.775, 4.204, 5.469], [0.482, 7.724, 6.113], [7.397, 4.171, 7.479], [2.945, 3.627, 9.823], [5.582, 9.876, 10.96], [4.416, 7.218, 11.562], [5.002, 2.796, 11.378], [7.151, 4.893, 6.032], [1.87, 5.605, 8.348], [2.647, 4.184, 8.358], [4.549, 8.046, 6.37], [10.038, 4.964, 7.344], [7.175, 2.58, 9.552], [7.588, 5.233, 10.02], [6.51, 6.377, 9.67], [0.224, 9.252, 5.568], [7.522, 7.665, 9.644], [6.677, 8.81, 7.483], [5.61, 0.436, 12.183], [1.114, 0.074, 6.021], [10.056, 5.0, 5.713], [2.691, 8.866, 8.274], [0.391, 0.531, 7.389], [8.075, 3.12, 15.675], [3.394, 3.085, 11.27], [0.072, 7.45, 7.688], [1.223, 1.496, 5.24], [10.182, 5.916, 9.826], [0.471, 0.351, 12.635], [8.544, 4.627, 5.208], [2.962, 9.117, 9.831], [0.797, 4.043, 5.232], [2.521, 1.756, 11.527], [3.434, 2.932, 5.524], [6.86, 10.056, 9.959], [5.918, 7.465, 7.002], [4.088, 4.281, 7.623], [10.306, 6.548, 5.23], [3.785, 6.627, 12.914], [8.363, 1.619, 7.574], [0.286, 5.98, 8.368], [9.376, 3.608, 10.8], [2.669, 10.062, 6.074], [10.215, 6.514, 13.203], [9.507, 0.617, 8.196], [7.537, 9.067, 8.829], [5.611, 6.534, 8.294], [2.092, 7.518, 6.061], [8.942, 9.605, 8.301], [4.738, 3.371, 6.426], [6.012, 2.44, 13.82], [9.504, 1.222, 9.758], [7.131, 2.637, 7.964], [1.788, 3.089, 7.486], [9.135, 5.981, 12.117], [5.706, 2.26, 7.197], [6.842, 6.506, 6.064], [7.675, 1.946, 11.859], [4.307, 10.027, 9.98], [8.486, 2.287, 10.489], [2.665, 5.477, 13.242], [5.387, 6.17, 10.815], [3.033, 4.236, 12.306], [3.228, 7.697, 10.566], [5.404, 8.499, 11.813], [1.764, 9.923, 10.561], [1.972, 0.308, 11.929], [9.048, 5.191, 10.716], [1.808, 2.898, 5.848], [3.081, 8.616, 6.708], [7.92, 8.344, 19.553], [2.319, 9.124, 24.58], [3.663, 8.653, 15.11], [5.819, 9.122, 24.576], [9.535, 0.16, 20.815], [9.31, 3.393, 17.304], [9.215, 5.378, 17.479], [4.07, 2.724, 24.142], [1.092, 7.105, 16.395], [0.471, 1.762, 20.463], [9.054, 8.932, 16.97], [6.614, 5.009, 14.53], [4.072, 4.194, 22.751], [7.571, 4.193, 22.76], [7.546, 1.964, 20.282], [2.328, 6.681, 24.524], [0.674, 0.378, 18.812], [0.569, 4.197, 22.763], [7.569, 2.72, 24.146], [2.497, 2.802, 20.067], [1.251, 5.631, 18.768], [9.319, 6.68, 24.531], [3.981, 6.701, 20.472], [0.693, 6.681, 20.467], [2.359, 7.996, 20.852], [0.47, 3.158, 18.688], [2.317, 5.447, 20.969], [2.323, 3.873, 24.572], [7.573, 1.468, 22.56], [4.151, 1.569, 20.476], [4.078, 6.722, 22.565], [0.562, 1.471, 22.565], [6.138, 9.566, 14.554], [5.822, 5.311, 23.048], [0.567, 9.442, 22.766], [7.572, 6.72, 22.569], [5.772, 5.552, 20.988], [4.068, 9.442, 22.759], [9.317, 3.871, 24.58], [9.294, 9.688, 19.035], [2.859, 7.765, 16.71], [4.071, 7.973, 24.152], [2.262, 9.428, 19.424], [0.569, 7.976, 24.159], [9.319, 5.312, 23.055], [7.978, 2.974, 18.606], [5.821, 1.428, 24.512], [7.57, 7.972, 24.156], [4.068, 1.467, 22.56], [0.308, 8.319, 19.354], [7.572, 9.44, 22.761], [5.821, 6.678, 24.525], [9.658, 6.882, 16.404], [0.568, 2.724, 24.15], [3.49, 7.806, 18.642], [5.82, 10.556, 23.042], [0.571, 6.723, 22.574], [9.317, 9.123, 24.584], [2.318, 10.559, 23.048], [5.817, 3.87, 24.572], [7.371, 6.607, 20.418], [5.538, 3.658, 16.667], [2.05, 2.523, 14.209], [9.284, 5.949, 20.804], [2.318, 1.432, 24.516], [9.318, 10.56, 23.049], [5.993, 9.586, 19.293], [2.322, 5.313, 23.05], [5.612, 7.969, 20.382], [9.316, 1.429, 24.523], [2.251, 0.345, 20.932], [7.59, 0.366, 18.972], [2.672, 5.046, 14.799], [6.608, 5.873, 18.423], [0.748, 9.98, 15.189], [6.339, 9.262, 17.204], [2.738, 3.891, 17.324], [10.279, 8.189, 13.244], [10.265, 9.81, 13.868], [0.359, 3.731, 15.794], [7.418, 9.11, 15.773], [5.668, 2.728, 20.143], [9.724, 6.068, 14.638], [1.202, 6.036, 12.81], [6.552, 3.543, 15.11], [1.98, 1.669, 16.56], [2.054, 9.515, 17.332], [4.048, 5.062, 19.067], [9.351, 2.743, 20.823], [7.603, 7.412, 15.492], [1.956, 3.473, 15.486], [4.309, 9.933, 14.188], [4.126, 10.506, 19.114], [5.886, 0.287, 20.94], [8.695, 10.072, 14.513], [1.972, 4.076, 18.819], [5.182, 5.139, 17.68], [4.513, 6.353, 16.605], [4.116, 0.727, 15.047], [9.906, 1.228, 16.85], [0.924, 0.491, 16.867]]}, "run_times": ["melt and quench of 2 cells with the learned potential PET-MAD, 64 runs (173 atoms): 3,516 to 6,441 s each on 4 vCPUs (AMD EPYC).", "r²SCAN relaxation, 128 runs (173 atoms): 107 to 1,546 s each on 16 vCPUs (AMD EPYC, Intel Xeon).", "HSE06 single point, 4 runs (173 atoms): 647 to 3,188 s each on 16 vCPUs (AMD EPYC, Intel Xeon)."]}